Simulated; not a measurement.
{"formula": "Al7BN8", "space_group": "Cm", "property": "a dopant's or impurity's charge states, levels and formation energy", "of": {"defect": "Mo on B's site"}, "series": ["Guests on B's site in Al7BN8 (Cm)", "Mo on B's site in different crystals"], "results": {"r²SCAN": {"method": {"name": "r²SCAN supercell at one k-point, searched from several starting structures in PBEsol, corrected for its size, and set against HSE06's band edges, with the energies of the states that are stable or nearly so from a larger supercell of 240 atoms", "program": "VASP 6.6.1 for the supercells and the alignment of the band edges, and our DFT code for the host's permittivities, gap in HSE06 and competing phases, with our own scripts for the search, the relaxations and the size correction", "known_error": "As it's run here, against 33 measured levels of 4d and 5d metals on a site (21 in Si or Ge), this method was 0.18 eV off on average, or 14% of the gap (35% at worst), and mostly too high, where guessing mid-gap is 26% off. Any that it didn't find in the gap (5) count as at its edge. That passed our mark. The tests of the method as it's run here weren't blind: the calculation, and our rules for which values count, were refined after results on those cases had been seen, though nothing was fitted to them. Formation energies were checked only for 8 interstitial 3d metals in Si, and were 0.43 eV (16%) from measured ones on average, and mostly too low.", "formation_energies": "They are VASP's, all lowered by 0.05 eV, which is our DFT code's difference from it on single points at a charge of +1, each with its own elements. That is because VASP's PAW files here are lighter."}, "values": {"host_band_gap_in_HSE06_eV": 5.08, "stable_charges": [3, 2, 1, 0, -1], "transition_levels": [{"charges": "+3/+2", "above_valence_band_eV": 1.03, "below_conduction_band_eV": 4.05}, {"charges": "+2/+1", "above_valence_band_eV": 1.55, "below_conduction_band_eV": 3.53}, {"charges": "+1/0", "above_valence_band_eV": 3.45, "below_conduction_band_eV": 1.63}, {"charges": "0/-1", "above_valence_band_eV": 3.92, "below_conduction_band_eV": 1.17}], "formation_energy_with_fermi_level_at_valence_band_top_eV": {"+3": -5.3, "+2": -4.27, "+1": -2.72, "0": 0.74, "-1": 4.66, "-2": 9.9, "-3": 15.12, "-4": 20.68}, "formation_energy_with_fermi_level_in_mid_gap_eV": -0.17, "growth_for_these_energies": {"favours_the_defect": "most", "chemical_potentials_from_elements_at_0_K_eV": {"Mo": 0.0, "B": -1.64}, "in_equilibrium_with": ["the phases into which the crystal would decompose, in its place", "elemental Mo", "solid Mo₅N₆ (structure from our own calculations)", "solid BN from the Materials Project"]}, "unpaired_electrons": {"+3": 0, "+2": 1, "+1": 2, "0": null, "-1": 4}, "capture_of_a_carrier": {"charge_before": 0, "captures": "hole", "zero_phonon_line_eV": 3.45, "relaxation_energy_eV": 0.8, "mean_phonon_energy_meV": 83, "huang_rhys_factor": 9.6, "classical_barrier_to_nonradiative_capture_eV": 2.21, "emission_peak_if_radiative_eV": 2.66, "emission_width_at_300_K_eV": 0.63}}, "bader_charges": {"method": "Bader's partition of r²SCAN's density in our DFT code, on VASP's structures and spins, in units of e. They are usually much smaller than formal charges.", "by_the_cell's_charge": {"+3": {"guest": 2.35, "atom_that_it_replaces": 2.16, "nearest_neighbours": [{"element": "N", "count": 4, "mean_charge": -1.92, "in_the_perfect_crystal": -2.41}]}, "+2": {"guest": 2.12, "atom_that_it_replaces": 2.16, "nearest_neighbours": [{"element": "N", "count": 4, "mean_charge": -2.05, "in_the_perfect_crystal": -2.41}]}, "+1": {"guest": 1.86, "atom_that_it_replaces": 2.16, "nearest_neighbours": [{"element": "N", "count": 4, "mean_charge": -2.17, "in_the_perfect_crystal": -2.41}]}, "0": {"guest": 1.56, "atom_that_it_replaces": 2.16, "nearest_neighbours": [{"element": "N", "count": 4, "mean_charge": -2.27, "in_the_perfect_crystal": -2.41}]}, "−1": {"guest": 1.16, "atom_that_it_replaces": 2.16, "nearest_neighbours": [{"element": "N", "count": 4, "mean_charge": -2.35, "in_the_perfect_crystal": -2.41}]}}}, "second_code": {"method": "Our DFT code repeated the stable states in r²SCAN as single points on VASP's structures and spins, with its own PAW files and its own energies of the elements. It then searched each for a lower electronic state, with the spin free and the atoms held. The structures, the band edges, any change in a larger supercell and any hydrogen-like estimate are taken from the first calculation, so those aren't checked.", "levels_above_valence_band": {"(+3/+2)": {"VASP_eV": 1.03, "dft_eV": 1.04, "difference_as_percent_of_the_gap": 0.2}, "(+2/+1)": {"VASP_eV": 1.55, "dft_eV": 1.56, "difference_as_percent_of_the_gap": 0.0}, "(+1/0)": {"VASP_eV": 3.45, "dft_eV": 3.44, "difference_as_percent_of_the_gap": -0.2}, "(0/−1)": {"VASP_eV": 3.92, "dft_eV": 3.89, "difference_as_percent_of_the_gap": -0.5}}, "formation_energy_from_the_elements_in_mid_gap": {"VASP_eV": 1.52, "dft_eV": 1.46, "difference_as_percent": -3.5}, "search_by_charge": {"+3": "It found no state more than 0.05 eV lower.", "+2": "It found no state more than 0.05 eV lower.", "+1": "It found no state more than 0.05 eV lower.", "0": "It found no state more than 0.05 eV lower.", "−1": "It found no state more than 0.05 eV lower."}}, "g0w0": {"method": "Our DFT code ran G₀W₀ from r²SCAN, without spin–orbit coupling, on the host's own cell, with a k-mesh of 3×3×3, and on the defect's closed shells, with the supercell's 96 sites and one k-point. A closed shell's quasiparticle gives the level with the atoms held, and our own code corrects that for the cell's size, taking its charge as a point. VASP's energy of the relaxation that follows is added where an electron leaves, and subtracted where one arrives. A level that takes several electrons at once is the mean of its steps. These levels weren't converged in the cell's size or checked against measurements, and a d or f level can depend strongly on the functional from which G₀W₀ starts.", "host's_gap_eV": 5.84, "levels": {"(+3/+2)": {"r²SCAN's_level_as_percent_of_HSE06's_gap": 20, "G₀W₀'s_level_above_its_valence_band_eV": 1.16, "as_percent_of_its_gap": 20, "steps": [{"from_charge": 3, "to_charge": 2, "G₀W₀'s_level_with_the_atoms_held_eV": 1.87, "r²SCAN's_relaxation_energy_eV": 0.8, "change_in_a_larger_supercell_eV": 0.09}]}}}}, "HSE06": {"method": {"name": "HSE06 supercell at one k-point, with the atoms relaxed from where r²SCAN left them after a search in PBEsol, and corrected for its size, with r²SCAN's changes of energy in a larger supercell of 240 atoms", "program": "Our DFT code, after the semilocal runs in VASP 6.6.1, with our own scripts for the search, the relaxations and the size correction", "known_error": "As it's run here, against 33 measured levels of 4d and 5d metals on a site (21 in Si or Ge), this method was 0.12 eV off on average, or 10% of the gap (32% at worst), and mostly too high, where guessing mid-gap is 26% off. Any that it didn't find in the gap (6) count as at its edge. That passed our mark. The tests of the method as it's run here weren't blind: the calculation, and our rules for which values count, were refined after results on those cases had been seen, though nothing was fitted to them."}, "values": {"host_band_gap_eV": 5.04, "stable_charges": [3, 2, 1, 0, -1], "transition_levels": [{"charges": "+3/+2", "above_valence_band_eV": 0.79, "below_conduction_band_eV": 4.26}, {"charges": "+2/+1", "above_valence_band_eV": 1.34, "below_conduction_band_eV": 3.7}, {"charges": "+1/0", "above_valence_band_eV": 3.25, "below_conduction_band_eV": 1.8}, {"charges": "0/-1", "above_valence_band_eV": 3.71, "below_conduction_band_eV": 1.34}], "capture_of_a_carrier": {"charge_before": 0, "captures": "hole", "zero_phonon_line_eV": 3.25, "relaxation_energy_eV": 0.8, "mean_phonon_energy_meV": 85, "huang_rhys_factor": 9.4, "classical_barrier_to_nonradiative_capture_eV": 1.87, "emission_peak_if_radiative_eV": 2.45, "emission_width_at_300_K_eV": 0.64}}}, "DD-RSH-CAM": {"method": {"name": "DD-RSH-CAM supercell at one k-point, with the atoms relaxed from where r²SCAN left them after a search in PBEsol, and corrected for its size, with r²SCAN's changes of energy in a larger supercell of 240 atoms", "program": "Our DFT code, after the semilocal runs in VASP 6.6.1, with our own scripts for the search, the relaxations and the size correction", "known_error": "As it's run here, against 31 measured levels of 4d and 5d metals on a site (21 in Si or Ge), this method was 0.17 eV off on average, or 13% of the gap (32% at worst), and mostly too high, where guessing mid-gap is 25% off. Any that it didn't find in the gap (6) count as at its edge. That passed our mark. It gave no value for 2 more. The tests of the method as it's run here weren't blind: the calculation, and our rules for which values count, were refined after results on those cases had been seen, though nothing was fitted to them."}, "values": {"host_band_gap_eV": 5.89, "stable_charges": [3, 2, 1, 0, -1, -3], "transition_levels": [{"charges": "+3/+2", "above_valence_band_eV": 1.19, "below_conduction_band_eV": 4.71}, {"charges": "+2/+1", "above_valence_band_eV": 1.7, "below_conduction_band_eV": 4.2}, {"charges": "+1/0", "above_valence_band_eV": 3.71, "below_conduction_band_eV": 2.18}, {"charges": "0/-1", "above_valence_band_eV": 4.22, "below_conduction_band_eV": 1.68}, {"charges": "-1/-3", "above_valence_band_eV": 5.68, "below_conduction_band_eV": 0.22}], "capture_of_a_carrier": {"charge_before": 0, "captures": "hole", "zero_phonon_line_eV": 3.71, "relaxation_energy_eV": 0.86, "mean_phonon_energy_meV": 85, "huang_rhys_factor": 10.1, "classical_barrier_to_nonradiative_capture_eV": 2.38, "emission_peak_if_radiative_eV": 2.86, "emission_width_at_300_K_eV": 0.66}}}}, "agreement": "The functionals r²SCAN, HSE06 and DD-RSH-CAM agree that this defect can turn positive (a donor level) or negative (an acceptor level), but not on its charges: in r²SCAN and HSE06 it is stable at a charge of +3, +2, +1, 0 and −1; in DD-RSH-CAM at +3, +2, +1, 0, −1 and −3. A level counts here however deep it is, and needn't dope the crystal. Of the levels that can be compared, (+1/0) differs most: r²SCAN, HSE06 and DD-RSH-CAM put it 68%, 64% and 63% of the way up their gaps, and differ by 5% of the gap. These results aren't independent: the hybrids start from r²SCAN's structures and spins, or from each other's, and try no other charge, and r²SCAN takes HSE06's band edges.", "formation_energy_from_the_elements_in_mid_gap": {"about": "The guest comes from its element at 0 K, and any atom that it replaces returns to its own, so no compound limits their chemical potentials. The Fermi level is in the middle of HSE06's gap, and each method has its own lowest charge there. The elements have r²SCAN's structures and magnetic orders in each method, but for weak moments and moves worth under 0.05 eV, and any change that r²SCAN found in a larger supercell is added in each. Unless it's noted otherwise, the r²SCAN and rev-vdW-DF2 values are VASP's, shifted by our DFT code's difference from it on single points in r²SCAN. The HSE06 value comes from the same code and supercells as its levels, with no dispersion forces. The rev-vdW-DF2 value comes from single points in VASP on r²SCAN's structures and spins, at each charge within 0.5 eV of the lowest in r²SCAN. HSE06's and rev-vdW-DF2's formation energies haven't been checked against measurements. HSE06's value rests on elemental Mo, and a hybrid is poorly suited to a metal with partly filled d bands.", "r²SCAN": {"program": "VASP, shifted towards our DFT code", "charge": 1, "energy_eV": 1.46}, "HSE06": {"program": "our DFT code", "charge": 1, "energy_eV": 1.45, "by_charge_with_fermi_level_at_valence_band_top_eV": {"+3": -3.21, "+2": -2.42, "+1": -1.07, "0": 2.17, "−1": 5.88}}, "rev-vdW-DF2": {"program": "VASP, shifted towards our DFT code", "charge": 1, "energy_eV": 2.16}, "agreement": {"on_the_sign": "they agree", "spread_eV": 0.71, "spread_as_percent_of_the_mean_size": 42}}, "explaining_quantities": {"about": "These are for the first supercell, and the charges that came out stable, except those whose energy is only an estimate. Each functional relaxes from the last one's structure, and stops once it's predicted to gain under 8 meV more (16 in r²SCAN, after its first step), so distances may be a few hundredths of an Å off its own minimum, or still the last one's. One k-point can split bonds that should be equal, by as much as 6% for a soft centre in a narrow gap, and so a splitting of that size doesn't show a real distortion. A guest's move off its site may be false too. Orbitals are Kohn–Sham ones at the supercell's one k-point, which misses the band edges, and count from that functional's own valence-band top with no correction for the cell's charge, so they aren't transition levels. The nearest atoms needn't all be bonded.", "host_band_edges_on_r²SCAN's_structure_with_the_mean_potentials_aligned": {"r²SCAN": {"valence_band_top_eV": 0.0, "conduction_band_bottom_eV": 4.35}, "HSE06": {"valence_band_top_eV": -0.65, "conduction_band_bottom_eV": 4.43}}, "host_static_permittivity_in_r²SCAN_principal_values": [8.9, 9.5, 9.6], "r²SCAN": {"moments_and_shares": "within VASP's atomic spheres", "nearest_atoms_of_the_replaced_atom_Å": {"N": [1.63, 1.68, 1.71, 1.71]}, "by_charge": {"+3": {"nearest_atoms_Å": {"N": [1.86, 1.87, 1.87, 1.87]}, "guest_off_its_site_Å": 0.14, "largest_move_of_a_host_atom_Å": 0.21, "the_cell's_moment_μB": 0, "highest_filled_orbital": {"eV": -0.28, "percent_on_the_guest": 0}, "lowest_empty_orbital": {"eV": 1.44, "percent_on_the_guest": 72}}, "+2": {"nearest_atoms_Å": {"N": [1.89, 1.93, 1.94, 1.97]}, "guest_off_its_site_Å": 0.2, "largest_move_of_a_host_atom_Å": 0.28, "the_cell's_moment_μB": 1, "moment_on_the_guest_μB": 0.79, "highest_filled_orbital": {"eV": 1.05, "percent_on_the_guest": 71}, "lowest_empty_orbital": {"eV": 1.57, "percent_on_the_guest": 73}}, "+1": {"nearest_atoms_Å": {"N": [1.99, 1.99, 1.99, 2.08]}, "guest_off_its_site_Å": 0.26, "largest_move_of_a_host_atom_Å": 0.36, "the_cell's_moment_μB": 2, "moment_on_the_guest_μB": 1.6, "highest_filled_orbital": {"eV": 1.28, "percent_on_the_guest": 73}, "lowest_empty_orbital": {"eV": 3.24, "percent_on_the_guest": 72}}, "0": {"is_settled": false, "nearest_atoms_Å": {"N": [2.09, 2.1, 2.11, 2.13]}, "guest_off_its_site_Å": 0.28, "largest_move_of_a_host_atom_Å": 0.51, "the_cell's_moment_μB": 3, "moment_on_the_guest_μB": 2.27, "highest_filled_orbital": {"eV": 2.71, "percent_on_the_guest": 72}, "lowest_empty_orbital": {"eV": 3.36, "percent_on_the_guest": 74}}, "-1": {"nearest_atoms_Å": {"N": [2.16, 2.19, 2.2, 2.26, 2.67]}, "guest_off_its_site_Å": 0.28, "largest_move_of_a_host_atom_Å": 0.6, "the_cell's_moment_μB": 4, "moment_on_the_guest_μB": 2.92, "highest_filled_orbital": {"eV": 2.87, "percent_on_the_guest": 76}, "lowest_empty_orbital": {"eV": 4.33, "percent_on_the_guest": 72}}}}, "HSE06": {"moments_and_shares": "Hirshfeld's and Voronoi's, in our DFT code", "nearest_atoms_of_the_replaced_atom_Å": {"N": [1.63, 1.68, 1.71, 1.71]}, "by_charge": {"+3": {"nearest_atoms_Å": {"N": [1.85, 1.86, 1.86, 1.86]}, "guest_off_its_site_Å": 0.12, "largest_move_of_a_host_atom_Å": 0.2, "the_cell's_moment_μB": 0, "highest_filled_orbital": {"eV": -0.3, "percent_on_the_guest": 0}, "lowest_empty_orbital": {"eV": 2.4, "percent_on_the_guest": 53}}, "+2": {"nearest_atoms_Å": {"N": [1.89, 1.93, 1.94, 1.95]}, "guest_off_its_site_Å": 0.19, "largest_move_of_a_host_atom_Å": 0.28, "the_cell's_moment_μB": 1, "moment_on_the_guest_μB": 0.74, "highest_filled_orbital": {"eV": 0.85, "percent_on_the_guest": 50}, "lowest_empty_orbital": {"eV": 2.61, "percent_on_the_guest": 56}}, "+1": {"nearest_atoms_Å": {"N": [1.98, 1.98, 1.98, 2.07]}, "guest_off_its_site_Å": 0.27, "largest_move_of_a_host_atom_Å": 0.36, "the_cell's_moment_μB": 2, "moment_on_the_guest_μB": 1.51, "highest_filled_orbital": {"eV": 1.13, "percent_on_the_guest": 55}, "lowest_empty_orbital": {"eV": 4.18, "percent_on_the_guest": 45}}, "0": {"nearest_atoms_Å": {"N": [2.08, 2.09, 2.1, 2.12]}, "guest_off_its_site_Å": 0.28, "largest_move_of_a_host_atom_Å": 0.51, "the_cell's_moment_μB": 3, "moment_on_the_guest_μB": 2.19, "highest_filled_orbital": {"eV": 2.71, "percent_on_the_guest": 50}, "lowest_empty_orbital": {"eV": 4.3, "percent_on_the_guest": 49}}, "-1": {"nearest_atoms_Å": {"N": [2.15, 2.19, 2.19, 2.23, 2.65]}, "guest_off_its_site_Å": 0.27, "largest_move_of_a_host_atom_Å": 0.59, "the_cell's_moment_μB": 4, "moment_on_the_guest_μB": 2.86, "highest_filled_orbital": {"eV": 2.92, "percent_on_the_guest": 52}, "lowest_empty_orbital": {"eV": 5.37, "percent_on_the_guest": 43}}}}, "DD-RSH-CAM": {"moments_and_shares": "Hirshfeld's and Voronoi's, in our DFT code", "nearest_atoms_of_the_replaced_atom_Å": {"N": [1.63, 1.68, 1.71, 1.71]}, "by_charge": {"+3": {"nearest_atoms_Å": {"N": [1.85, 1.85, 1.86, 1.86]}, "guest_off_its_site_Å": 0.11, "largest_move_of_a_host_atom_Å": 0.19, "the_cell's_moment_μB": 0, "highest_filled_orbital": {"eV": -0.32, "percent_on_the_guest": 0}, "lowest_empty_orbital": {"eV": 3.43, "percent_on_the_guest": 53}}, "+2": {"nearest_atoms_Å": {"N": [1.88, 1.92, 1.93, 1.95]}, "guest_off_its_site_Å": 0.18, "largest_move_of_a_host_atom_Å": 0.27, "the_cell's_moment_μB": 1, "moment_on_the_guest_μB": 0.77, "highest_filled_orbital": {"eV": 0.65, "percent_on_the_guest": 47}, "lowest_empty_orbital": {"eV": 3.59, "percent_on_the_guest": 56}}, "+1": {"nearest_atoms_Å": {"N": [1.98, 1.98, 1.98, 2.07]}, "guest_off_its_site_Å": 0.25, "largest_move_of_a_host_atom_Å": 0.35, "the_cell's_moment_μB": 2, "moment_on_the_guest_μB": 1.56, "highest_filled_orbital": {"eV": 0.87, "percent_on_the_guest": 51}, "lowest_empty_orbital": {"eV": 5.15, "percent_on_the_guest": 44}}, "0": {"nearest_atoms_Å": {"N": [2.09, 2.09, 2.1, 2.12]}, "guest_off_its_site_Å": 0.27, "largest_move_of_a_host_atom_Å": 0.51, "the_cell's_moment_μB": 3, "moment_on_the_guest_μB": 2.27, "highest_filled_orbital": {"eV": 2.63, "percent_on_the_guest": 50}, "lowest_empty_orbital": {"eV": 5.3, "percent_on_the_guest": 48}}, "-1": {"nearest_atoms_Å": {"N": [2.15, 2.2, 2.2, 2.24, 2.66]}, "guest_off_its_site_Å": 0.26, "largest_move_of_a_host_atom_Å": 0.59, "the_cell's_moment_μB": 4, "moment_on_the_guest_μB": 2.96, "highest_filled_orbital": {"eV": 2.92, "percent_on_the_guest": 52}, "lowest_empty_orbital": {"eV": 6.37, "percent_on_the_guest": 41}}, "-3": {"nearest_atoms_Å": {"N": [2.15, 2.19, 2.19, 2.23, 2.69]}, "guest_off_its_site_Å": 0.23, "largest_move_of_a_host_atom_Å": 0.6, "the_cell's_moment_μB": 4, "moment_on_the_guest_μB": 2.95, "highest_filled_orbital": {"eV": 3.31, "percent_on_the_guest": 0}, "lowest_empty_orbital": {"eV": 6.14, "percent_on_the_guest": 44}}}}}, "structure": {"host": {"relaxed_in": "r²SCAN", "relaxed_by": "our DFT code", "cell": {"a": 9.766, "b": 6.092, "c": 7.183, "beta": 132.7}, "sites": [["Al", "2a", 0, 0, 0], ["Al", "2a", 0.0951, 0, 0.6771], ["Al", "2a", 0.5158, 0, 0.004], ["Al", "4b", 0.2637, 0.2519, 0.5113], ["Al", "4b", 0.3422, 0.2447, 0.1726], ["B", "2a", 0.5887, 0, 0.6741], ["N", "2a", 0.3234, 0, 0.0039], ["N", "2a", 0.4203, 0, 0.671], ["N", "2a", 0.7938, 0, 0.9766], ["N", "2a", 0.9055, 0, 0.6749], ["N", "4b", 0.0727, 0.2707, 0.5221], ["N", "4b", 0.1504, 0.2458, 0.1743]], "starting_structure": "an ordered model of a disordered alloy, made by putting other elements into a structure from the Materials Project or the Crystallography Open Database and relaxing it with the learned potential PET-OMat"}, "defect_in_r²SCAN": {"supercell_vectors_Å": [[9.766, 0.0, 0.005], [4.883, -9.137, 0.003], [-0.018, 0.0, -10.558]], "the_16_nearest_atoms_from_the_guest_by_charge_Å": {"+3": [["N", 0.45, 0.0, 1.81], ["N", -1.87, 0.0, 0.0], ["N", 0.51, -1.57, -0.88], ["N", 0.51, 1.57, -0.88], ["N", 2.84, 0.0, 0.03], ["Al", 2.42, 0.0, 1.83], ["Al", 2.51, -1.58, -0.88], ["Al", 2.51, 1.59, -0.88], ["Al", -2.55, 0.0, 1.86], ["Al", -0.12, -1.55, -2.76], ["Al", -0.12, 1.55, -2.76], ["Al", -0.11, -3.18, 0.06], ["Al", -0.11, 3.18, 0.06], ["Al", -2.62, -1.61, -0.9], ["Al", -2.62, 1.62, -0.9], ["Al", -0.11, -1.65, 2.77]], "+2": [["N", 0.38, -0.01, 1.85], ["N", 0.48, 1.61, -0.96], ["N", 0.48, -1.62, -0.95], ["N", -1.97, 0.0, -0.02], ["N", 2.75, 0.0, 0.0], ["Al", 2.34, 0.0, 1.82], ["Al", 2.42, 1.59, -0.91], ["Al", 2.42, -1.6, -0.91], ["Al", -0.16, 3.16, 0.01], ["Al", -2.6, 0.0, 1.8], ["Al", -0.16, -3.16, 0.01], ["Al", -0.18, 1.54, -2.77], ["Al", -0.18, -1.55, -2.76], ["Al", -0.17, 1.63, 2.74], ["Al", -0.17, -1.64, 2.74], ["Al", -2.66, 1.58, -0.89]], "+1": [["N", 0.44, 1.7, -0.94], ["N", 0.36, 0.0, 1.96], ["N", 0.44, -1.7, -0.94], ["N", -2.08, 0.0, 0.01], ["N", 2.66, 0.0, 0.03], ["Al", 2.25, 0.0, 1.87], ["Al", 2.34, 1.61, -0.89], ["Al", 2.34, -1.61, -0.89], ["Al", -0.24, 1.56, -2.71], ["Al", -0.24, -1.56, -2.71], ["Al", -0.23, 3.16, 0.04], ["Al", -0.23, -3.16, 0.04], ["Al", -2.65, 0.0, 1.8], ["Al", -0.23, 1.61, 2.77], ["Al", -0.23, -1.61, 2.77], ["Al", -2.71, 1.55, -0.85]], "0, not settled": [["N", 0.45, -1.77, -1.0], ["N", 0.45, 1.82, -0.94], ["N", 0.36, 0.08, 2.08], ["N", -2.13, 0.03, 0.04], ["N", 2.64, 0.03, 0.06], ["Al", 2.21, 0.06, 1.9], ["Al", 2.31, -1.58, -0.88], ["Al", 2.31, 1.65, -0.86], ["Al", -0.25, -1.52, -2.69], ["Al", -0.24, 1.6, -2.65], ["Al", -0.23, -3.13, 0.04], ["Al", -0.24, -1.53, 2.78], ["Al", -0.23, 3.19, 0.07], ["Al", -2.65, 0.05, 1.82], ["Al", -2.72, -1.51, -0.82], ["Al", -2.71, 1.58, -0.81]], "-1": [["N", -2.16, 0.01, 0.09], ["N", 0.51, -1.9, -0.96], ["N", 0.51, 1.91, -0.95], ["N", 0.4, 0.01, 2.22], ["N", 2.67, 0.01, 0.11], ["Al", 2.32, -1.61, -0.81], ["Al", 2.32, 1.63, -0.81], ["Al", 2.21, 0.01, 1.96], ["Al", -0.21, -1.53, -2.59], ["Al", -0.21, 1.55, -2.59], ["Al", -0.21, -3.15, 0.13], ["Al", -0.21, 3.17, 0.13], ["Al", -2.7, -1.54, -0.75], ["Al", -2.69, 1.56, -0.75], ["Al", -2.63, 0.01, 1.87], ["Al", -0.22, -1.58, 2.83]]}}}, "notes": {"on all the methods": ["Charges from +3 to −5 were calculated, in a supercell of 96 atoms whose images lie 9.8 Å apart. There, at one mean-value k-point, away from Γ, VASP relaxed 82 defect structures with PBEsol, and then, with r²SCAN, the best at each charge that the defect held. A relaxation stops, often at its first step in the second functional, once it is predicted to gain under 4 meV more in the first or 8 meV in the second (16 after its first step), and that gain is counted. One that runs out of steps may have up to 50 meV left. The size correction (after Kumagai and Oba) uses a static permittivity of 8.9 to 9.6 by axis. Of the structures in PBEsol, 24 began from random distortions, at charges of +3, +2, +1, 0, −1 and −2. Where PBEsol left other forms near the best there, the lowest few were relaxed in r²SCAN too. Last, five in PBEsol began from the best structure of a nearby charge. That stage found no clearly lower state that is counted. Afterwards the best structure was relaxed again in r²SCAN with another net moment: 2 μB at −3 and 4 μB at −3. Such starting structures were picked by the spins that a hybrid or a second code had found in a first pass, by close d orbitals, or by the next charge's new spin. That gave a lower state, in the first supercell by 0.39 eV at −3 (from 0 to 4 μB).", "Only the nearest neighbours are listed, so longer bonds may be left out.", "Every value leaves out spin–orbit coupling, which in r²SCAN hardly changes the host's gap.", "The host was relaxed with its symmetry kept. On a coarser k-mesh that both codes took, VASP's gap with the supercell's PAW files differs from our DFT code's in HSE06 by −0.005 eV (−0.1%), and in DD-RSH-CAM by −0.019 eV (−0.3%).", "DD-RSH-CAM's share of exact exchange comes from the electronic permittivity in r²SCAN, and wasn't made self-consistent. Fitted to the screening in the random-phase approximation on r²SCAN's bands, its inverse range is 1.45 Å⁻¹.", "The search can still miss a lower structure. In 91 settled defects of a random sample, twelve further random starting structures at each charge that they held lowered the least energy at some Fermi level by over 0.1 eV in 11, in r²SCAN's first supercell. The median of those falls was 0.4 eV (17% of the gap), and the largest 1.9 eV. Counting unstable charges too, 27 of 424 states fell by over 0.1 eV. This record's values include no such further random structures.", "To scale any error here, 0.1 eV is 2% of this crystal's gap in HSE06. The tests and other runs of ours that the methods' notes cite mostly used earlier builds of the programs."], "on r²SCAN": ["Aligned by the mean electrostatic potential, HSE06's valence-band top lies 0.65 eV below r²SCAN's, and its conduction-band bottom 0.08 eV above r²SCAN's, whose gap is 4.35 eV with the supercell's settings. Unless it is said below, a deep level stays put while those edges move, so its depth changes by that edge's shift.", "With r²SCAN, VASP also relaxed the states that are stable or nearly so in a larger supercell, of 240 atoms whose images lie 14.4 Å apart, and corrected them likewise. That changed their energies by −0.21 eV at +3, −0.12 eV at +2, −0.07 eV at +1, −0.09 eV at 0, −0.15 eV at −1, −0.22 eV at −2 and +0.02 eV at −3. The results include those changes, while the structures and the relaxation that follows a capture are the first cell's. Any other charge takes the change of the nearest one that was repeated. Counting from the valence-band top, the first cell alone gave (+3/+2) at 0.94 eV; (+2/+1) at 1.50 eV; (+1/0) at 3.47 eV; (0/−1) at 3.98 eV.", "At a charge of +3, it has 4 N at 1.87 Å, where B had 4 N at 1.63 to 1.71 Å. At a charge of +2, with one unpaired electron and 87% of the atoms' spin on one Mo, it has 4 N at 1.89 to 1.97 Å, where B had 4 N at 1.63 to 1.71 Å. At a charge of +1, with two unpaired electrons and 90% of the atoms' spin on one Mo, it has 4 N at 1.99 to 2.08 Å, where B had 4 N at 1.63 to 1.71 Å, and lies 0.3 Å off the site. At a charge of 0, with three unpaired electrons and 90% of the atoms' spin on one Mo, it has 4 N at 2.09 to 2.13 Å, where B had 4 N at 1.63 to 1.71 Å, and lies 0.3 Å off the site. At a charge of −1, with four unpaired electrons and 90% of the atoms' spin on one Mo, it has 4 N at 2.16 to 2.26 Å, where B had 4 N at 1.63 to 1.71 Å, and lies 0.3 Å off the site.", "These energies put the crystal 135 meV per atom above its competing phases of other formulas, so it is taken as level with them, which narrows the chemical potentials' range or fixes them.", "At a charge of 0 the defect can capture a hole from the valence-band top, which frees 3.45 eV. The atoms then move, by 1.1 amu^½ Å in mass-weighted distance, and give 0.80 eV to phonons, so the emission peaks at 2.66 eV. Of that relaxation, 0.23 eV is the correction for the cell's size, mostly for the ions' polarisation beyond it. The motion and its forces are only those within the cell. By the forces that set off that motion, the phonons' mean energy is 83 meV, and so the Huang–Rhys factor is 9.6. That makes the band 0.61 eV wide at half its height in the cold, and 0.63 eV at 300 K. The two states' parabolas cross 2.2 eV up, which is the classical barrier to capture without light. Any error in HSE06's gap passes into these energies. Stiff modes rule the phonons' mean energy, so the Huang–Rhys factor is a lower bound. This isn't the light of a transition within Mo's own d or f shells, which wasn't calculated. In our tests of an earlier version of this method in GaN, emission peaks were 0.15 to 0.9 eV too low, or 4 to 26% of its gap.", "Where Mo has a partly filled d or f shell, its levels are less sure, since r²SCAN misplaces such a shell. The spin isn't settled, since in the first supercell, with one unpaired electron the charge of 0 lies only about 0.08 eV higher than with three.", "With the Fermi level at the valence-band top, the formation energy is 27.21 eV at a charge of −5. By these runs that charge is never stable, and in a larger cell the defect may not keep it.", "N₂ is taken as no richer than at 1000 K and 1 bar, and all else is at 0 K. With the Fermi level less than 2.72 eV above the valence-band top, or less than 0.43 eV below the conduction-band bottom, its energy is below zero, so it would form until it had pushed the Fermi level back. No growth is in equilibrium with so unstable a crystal. ", "The size correction reaches 2.6 eV in the first supercell, so the energy at a charge of +3 and −4 is less sure. HSE06 often makes so wide a gap too narrow, by a few tenths of an eV or, in the widest, by over 2 eV, so levels may lie further from one edge or both than is given, and one just inside the true gap may be missed. The edges' error also passes into the formation energies of charged states, and of those with a shallow or localised carrier.", "The chemical potentials rest on energies at 0 K in r²SCAN, by our DFT code, of the elements, the host and any competing phases, each relaxed within its symmetry and searched for lower magnetic states in small cells. Those phases were picked from lists of known and predicted crystals by earlier calculations and learned potentials' estimates, so one may have been missed. Unmeasured cells that seem to be only the host with a little of the guest weren't counted.", "The potentials depend on a compound of which our lists have no measured structure. If it isn't really so stable, the defect would usually cost less."], "on HSE06": ["Our DFT code then relaxed the perfect cell and 16 of the defect's structures in HSE06, on the same lattice. The perfect cell's atoms moved by up to 0.01 Å, which gained 0.01 eV, and the defect's structures were given the same moves beforehand. The valence-band top and the gap of 5.04 eV are HSE06's by our DFT code for the crystal's own cell, whose atoms were relaxed likewise, but on a k-mesh and with its symmetry kept. That narrowed the gap by 0.04 eV.", "At each structure's end our DFT code searched for a lower electronic state, with the net spin free. The atoms were held in that search, so it can miss a state that is lower only once they have moved. For the states that count it found none more than 0.03 eV lower.", "With r²SCAN, VASP also relaxed the states that are stable or nearly so in a larger supercell, of 240 atoms whose images lie 14.4 Å apart, and corrected them likewise. That changed their energies by −0.21 eV at +3, −0.12 eV at +2, −0.07 eV at +1, −0.09 eV at 0, −0.15 eV at −1, −0.22 eV at −2 and +0.02 eV at −3. HSE06 wasn't run in that cell, and its energies at those charges are given the same changes. Any other charge takes the change of the nearest one that was repeated.", "As the Fermi level rises through the gap, the defect's charge goes from +3 to +2, then +1, then 0, then −1. (+3/+2) lies 0.79 eV above the valence-band top and 4.26 eV below the conduction-band bottom. (+2/+1) lies 1.34 eV above the valence-band top and 3.70 eV below the conduction-band bottom. (+1/0) lies 3.25 eV above the valence-band top and 1.80 eV below the conduction-band bottom. (0/−1) lies 3.71 eV above the valence-band top and 1.34 eV below the conduction-band bottom.", "Counting from the valence-band top, the study from r²SCAN's energies, in HSE06's gap of 5.08 eV on r²SCAN's structure, has (+3/+2) at 1.03 eV; (+2/+1) at 1.55 eV; (+1/0) at 3.45 eV; (0/−1) at 3.92 eV.", "At a charge of +3, it has 4 N at 1.86 Å, where B had 4 N at 1.63 to 1.71 Å. At a charge of +2, with one unpaired electron and 74% of the atoms' spin on one Mo, it has 4 N at 1.89 to 1.95 Å, where B had 4 N at 1.63 to 1.71 Å. At a charge of +1, with two unpaired electrons and 76% of the atoms' spin on one Mo, it has 4 N at 1.98 to 2.07 Å, where B had 4 N at 1.63 to 1.71 Å, and lies 0.3 Å off the site. At a charge of 0, with three unpaired electrons and 73% of the atoms' spin on one Mo, it has 4 N at 2.08 to 2.12 Å, where B had 4 N at 1.63 to 1.71 Å, and lies 0.3 Å off the site. At a charge of −1, with four unpaired electrons and 72% of the atoms' spin on one Mo, it has 4 N at 2.15 to 2.23 Å, where B had 4 N at 1.63 to 1.71 Å, and lies 0.3 Å off the site.", "The defect's own relaxation in HSE06 gained 0.01 eV at +3, 0.01 eV at +2, 0.01 eV at +1, 0.01 eV at 0, 0.02 eV at −1, 0.02 eV at −2, 0.02 eV at −3, 0.02 eV at −4 and 0.01 eV at −5.", "At a charge of 0 the defect can capture a hole from the valence-band top, which frees 3.25 eV. The atoms then move, by 1.1 amu^½ Å in mass-weighted distance, and give 0.80 eV to phonons, so the emission peaks at 2.45 eV. Of that relaxation, 0.23 eV is the correction for the cell's size, mostly for the ions' polarisation beyond it. The motion and its forces are only those within the cell. By the forces that set off that motion, the phonons' mean energy is 85 meV, and so the Huang–Rhys factor is 9.4. That makes the band 0.61 eV wide at half its height in the cold, and 0.64 eV at 300 K. The two states' parabolas cross 1.9 eV up, which is the classical barrier to capture without light. Any error in HSE06's gap passes into these energies. Stiff modes rule the phonons' mean energy, so the Huang–Rhys factor is a lower bound. This isn't the light of a transition within Mo's own d or f shells, which wasn't calculated. This hybrid's light, as it's calculated here, wasn't checked against measurement.", "Where Mo has a partly filled d or f shell, its levels are less sure, since its starting structures and spins come from semilocal functionals, and a hybrid too can misplace such a shell.", "HSE06 often makes so wide a gap too narrow, by a few tenths of an eV or, in the widest, by over 2 eV, so levels may lie further from one edge or both than is given, and one just inside the true gap may be missed."], "on DD-RSH-CAM": ["Our DFT code then relaxed the perfect cell and 17 of the defect's structures in DD-RSH-CAM, on the same lattice. The perfect cell's atoms hardly moved. The valence-band top and the gap of 5.89 eV are DD-RSH-CAM's by our DFT code for the crystal's own cell, whose atoms were relaxed likewise, but on a k-mesh and with its symmetry kept. That hardly changed the gap. DD-RSH-CAM's share of exact exchange falls from 100% at short range to 23% at long range, which is the inverse of the crystal's electronic permittivity, and is half way between at 0.3 Å.", "At each structure's end our DFT code searched for a lower electronic state, with the net spin free. The atoms were held in that search, so it can miss a state that is lower only once they have moved. For the states that count it found none more than 0.03 eV lower.", "With r²SCAN, VASP also relaxed the states that are stable or nearly so in a larger supercell, of 240 atoms whose images lie 14.4 Å apart, and corrected them likewise. That changed their energies by −0.21 eV at +3, −0.12 eV at +2, −0.07 eV at +1, −0.09 eV at 0, −0.15 eV at −1, −0.22 eV at −2 and +0.02 eV at −3. DD-RSH-CAM wasn't run in that cell, and its energies at those charges are given the same changes. Any other charge takes the change of the nearest one that was repeated.", "As the Fermi level rises through the gap, the defect's charge goes from +3 to +2, then +1, then 0, then −1, then −3. (+3/+2) lies 1.19 eV above the valence-band top and 4.71 eV below the conduction-band bottom. (+2/+1) lies 1.70 eV above the valence-band top and 4.20 eV below the conduction-band bottom. (+1/0) lies 3.71 eV above the valence-band top and 2.18 eV below the conduction-band bottom. (0/−1) lies 4.22 eV above the valence-band top and 1.68 eV below the conduction-band bottom. (−1/−3) lies 5.68 eV above the valence-band top and 0.22 eV below the conduction-band bottom. It takes more than one electron at once (negative U), and there the charge −2 lies 0.18 eV higher.", "Counting from the valence-band top, the study from r²SCAN's energies, in HSE06's gap of 5.1 eV, has (+3/+2) at 1.03 eV; (+2/+1) at 1.55 eV; (+1/0) at 3.45 eV; (0/−1) at 3.92 eV. That puts (+3/+2) 4.05 eV, (+2/+1) 3.53 eV, (+1/0) 1.63 eV and (0/−1) 1.17 eV below HSE06's conduction-band bottom.", "At a charge of +3, it has 4 N at 1.85 Å, where B had 4 N at 1.63 to 1.71 Å. At a charge of +2, with one unpaired electron and 77% of the atoms' spin on one Mo, it has 4 N at 1.88 to 1.95 Å, where B had 4 N at 1.63 to 1.71 Å. At a charge of +1, with two unpaired electrons and 78% of the atoms' spin on one Mo, it has 4 N at 1.98 to 2.07 Å, where B had 4 N at 1.63 to 1.71 Å, and lies 0.3 Å off the site. At a charge of 0, with three unpaired electrons and 76% of the atoms' spin on one Mo, it has 4 N at 2.09 to 2.12 Å, where B had 4 N at 1.63 to 1.71 Å, and lies 0.3 Å off the site. At a charge of −1, with four unpaired electrons and 74% of the atoms' spin on one Mo, it has 4 N at 2.15 to 2.24 Å, where B had 4 N at 1.63 to 1.71 Å, and lies 0.3 Å off the site.", "The defect's own relaxation in DD-RSH-CAM gained 0.03 eV at +3, 0.02 eV at +2, 0.01 eV at +1, 0.01 eV at 0, 0.02 eV at −1, 0.04 eV at −2, 0.03 eV at −3, 0.04 eV at −4 and 0.03 eV at −5.", "At a charge of 0 the defect can capture a hole from the valence-band top, which frees 3.71 eV. The atoms then move, by 1.1 amu^½ Å in mass-weighted distance, and give 0.86 eV to phonons, so the emission peaks at 2.86 eV. Of that relaxation, 0.24 eV is the correction for the cell's size, mostly for the ions' polarisation beyond it. The motion and its forces are only those within the cell. By the forces that set off that motion, the phonons' mean energy is 85 meV, and so the Huang–Rhys factor is 10. That makes the band 0.64 eV wide at half its height in the cold, and 0.66 eV at 300 K. The two states' parabolas cross 2.4 eV up, which is the classical barrier to capture without light. Any error in DD-RSH-CAM's gap passes into these energies. Stiff modes rule the phonons' mean energy, so the Huang–Rhys factor is a lower bound. This isn't the light of a transition within Mo's own d or f shells, which wasn't calculated. This hybrid's light, as it's calculated here, wasn't checked against measurement.", "Where Mo has a partly filled d or f shell, its levels are less sure, since its starting structures and spins come from semilocal functionals, and a hybrid too can misplace such a shell. That near the conduction-band bottom, and at so high a charge, (−1/−3) may not lie in the gap at all, given the error of the correction for the cell's size.", "In the study in r²SCAN, the last electron at a charge of −3 is bound hardly more deeply, if at all, than one that traps itself in the perfect crystal, which gains perhaps 0.32 eV with its self-interaction avoided. So it may belong or pass to the host, and that charge may not be stable."]}, "run_times": ["HSE06 single point, with a search for lower states, in our DFT code, 2 runs (96 atoms): 156 to 511 s each on 8 vCPUs (AMD EPYC, Intel Xeon).", "HSE06 relaxation, with a search for lower states, in our DFT code, 17 runs (96 atoms): 151 to 5,072 s each on 8 vCPUs (AMD EPYC, Intel Xeon).", "HSE06 band edges of the host in our DFT code (16 atoms): 18 s on 16 vCPUs (AMD EPYC).", "HSE06 relaxation of the host's own cell in our DFT code (16 atoms): 50 s on 8 vCPUs (AMD EPYC).", "HSE06 band edges of the host in our DFT code (16 atoms): 128 s on 8 vCPUs (Intel Xeon).", "DD-RSH-CAM single point, with a search for lower states, in our DFT code, 2 runs (96 atoms): 243 to 1,253 s each on 8 vCPUs (AMD EPYC, Intel Xeon).", "DD-RSH-CAM relaxation, with a search for lower states, in our DFT code, 18 runs (96 atoms): 151 to 5,892 s each on 8 vCPUs (AMD EPYC, Intel Xeon).", "DD-RSH-CAM band edges of the host in our DFT code (16 atoms): 27 s on 16 vCPUs (AMD EPYC).", "DD-RSH-CAM relaxation of the host's own cell in our DFT code (16 atoms): 93 s on 8 vCPUs (AMD EPYC).", "DD-RSH-CAM band edges of the host in our DFT code (16 atoms): 83 s on 8 vCPUs (AMD EPYC).", "HSE06 single point of a reference in our DFT code, 2 runs (1 to 12 atoms): 19 to 58 s each on 8 vCPUs (AMD EPYC, Intel Xeon).", "r²SCAN single point, with a search for lower states, in our DFT code, 6 runs (96 atoms): 30 to 241 s each on 8 vCPUs (AMD EPYC, Intel Xeon).", "r²SCAN single point of a reference in our DFT code, 2 runs (1 to 12 atoms): 3 to 13 s each on 8 vCPUs (AMD EPYC, Intel Xeon).", "G₀W₀ of the host in our DFT code (16 atoms): 20 s on 16 vCPUs (AMD EPYC).", "G₀W₀ of a doped supercell in our DFT code (96 atoms): 60 s on 16 vCPUs (AMD EPYC)."]}